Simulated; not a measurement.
{"material": "amorphous SiO₂/largely crystalline HfO₂ with an oxide layer of Y, at 10.9×10¹⁴ cations/cm²", "family": "thinner and thicker dipole layers between amorphous silica and largely crystalline hafnia", "design": {"dopant": "Y", "codopant": null, "share": 50, "cations": 12}, "added_cations_1e14_per_cm2": {"Y": 10.88}, "method": "Learned potentials made this structure. NEP89 quenched the two films, and PET-MAD relaxed them, and then, with every mass set to 25 u, melted the middle of the stack at 5000 K, held it at 3200 K for 4.5 ps, cooled it to 1400 K in 9 ps and then to 100 K, and relaxed it. r²SCAN at 500 eV (PAW, Γ point, dipole correction) then relaxed it for up to 12 steps, towards 0.12 eV/Å. Atoms tagged 0 stayed where the potentials put them, and those tagged 2 moved as one body. The undoped stacks' and crystalline oxides' values were calculated beforehand in the DFT code, with the same PAW files. A threshold shift is the vacuum step of a blank, which is the same stack with a layer of HfO₂, less this stack's. The blank's layer has as many cations as this one. What HSE06 adds to the blank is taken from a blank with eight. No cell was tested for whether bonds still join the silica to the hafnia.", "check_against_measurements": "At this dose the method failed its check. With La, Al and Y, mean shifts from the blank were 0.37 V off, where predicting no shift gives 0.29, though the three came out in the measured order. From the stack with no layer, which wasn't the check's zero, they were 0.20 V off. The measured values were interpolated or scaled from other doses, and the other elements and quantities are unchecked at this one. Measured with Y alone, in other stacks: −0.14 V for 0.1 nm of its oxide, and −0.22 V for 0.7 nm (Zheng et al., IEEE Transactions on Electron Devices, 2022).", "limits": "There is no silicon channel, gate metal or fixed charge, and the layer was put at the interface by hand. The potentials have no explicit long-range electrostatics. PET-MAD's energies favour large dipoles more than r²SCAN's do, so it probably exaggerates differences between layers. The slab's free faces can set its gap. The melt's height is fixed by an assumed volume for each oxide, which the added thickness mostly repeats.", "note": "This is one small glass. Its step scatters from glass to glass by 0.6 to 1.2 V, depending on the layer, so only the mean of many is a prediction. A state's shares are as the DFT code divides it among the atoms, and another division would give other shares.", "zero_of_the_shifts": "The blank only adds HfO₂ to HfO₂, which should shift nothing, yet its vacuum step lies 0.41 ± 0.05 V from that of the stack with no layer, for an unknown cause. So the zero of these shifts is unsure by about that much, and those from the blank were mostly more negative than the measured ones.", "threshold_shift_of_all_cells_V": {"mean": -0.667, "standard_error": 0.079, "cells": 128, "mean_from_the_stack_with_no_layer": -0.257}, "r2SCAN": {"vacuum_step_hafnia_less_silica_eV": -2.823, "slab_gap_eV": 3.501, "highest_filled_state_shares": {"Si": 0.04, "O": 0.95, "Hf": 0.0, "Y": 0.01}, "lowest_empty_state_shares": {"Si": 0.0, "O": 0.39, "Hf": 0.61, "Y": 0.0}, "threshold_shift_V": 0.894, "largest_force_left_eV_per_angstrom": 0.094, "dopants": {"Y": {"effective_coordination_number": 5.22, "oxygen_bond_angstrom": 2.265, "share_of_its_oxygens_on_Si": 0.35, "share_of_its_oxygens_on_Hf": 0.56}}, "Si_O_Si_bridges": 43, "oxygens_on_one_Si": 11, "O_O_bonds": 0}, "structure_from_the_learned_potentials": {"cell_angstrom": [10.5, 10.5, 31.0], "elements": "Si Si O O Si O O Si O Si Si Si O O O O Si Si O O O O Si O O O O O Si O Si O O O O O Si O Si O Si O O O O O O O O O Si O Si Si Si Si O Si O O O O O Si Si O O O O O O Si O Hf O Hf O O O O O O O O O Hf O Hf Hf O O O O O O Hf Hf O Hf Hf O O O O O O Hf Hf O Hf Hf Hf O O Hf O Hf O O Hf O Hf O O Hf Hf O Hf O O O O O O Hf O O O O Hf O Hf O O O O Y O O Y Y O O Y Y O O Y Y O O Y O O Y O O Y O O O O Y Y", "tags": "011000010001101000101101010110100101011010111000000101110001111011010101222121111121211212211212111121122221112122212222222212112221112211221111111111111111111111111111111111", "positions_angstrom": [[4.136, 7.156, 6.507], [7.88, 0.479, 11.758], [7.473, 1.803, 10.867], [8.192, 3.64, 8.826], [0.783, 10.255, 6.159], [3.46, 0.611, 9.191], [5.888, 6.121, 8.726], [4.307, 6.477, 11.889], [10.328, 5.417, 8.104], [1.398, 2.364, 6.653], [1.23, 7.497, 6.078], [9.62, 7.684, 13.505], [8.183, 9.59, 10.931], [1.045, 3.868, 6.229], [4.177, 2.505, 10.762], [9.166, 0.664, 9.024], [3.33, 0.616, 7.584], [4.938, 7.411, 9.123], [4.795, 5.028, 11.286], [4.761, 0.127, 7.045], [9.245, 0.814, 12.623], [9.381, 3.77, 13.808], [5.347, 4.935, 7.704], [0.953, 2.185, 14.056], [4.253, 4.158, 8.613], [2.152, 0.208, 21.202], [7.31, 9.97, 7.26], [9.165, 6.247, 12.864], [9.694, 9.03, 10.665], [4.71, 5.647, 6.388], [8.42, 3.046, 10.331], [0.608, 2.029, 8.034], [0.932, 1.259, 5.524], [1.592, 1.711, 10.488], [3.703, 7.352, 8.066], [2.461, 4.42, 10.379], [5.804, 9.42, 7.328], [3.127, 0.271, 11.904], [8.468, 4.795, 12.871], [8.168, 1.87, 6.879], [0.16, 1.37, 9.551], [9.794, 10.191, 6.756], [2.767, 6.742, 16.16], [6.79, 0.185, 12.933], [8.332, 8.404, 14.145], [0.265, 6.257, 5.635], [1.03, 7.616, 7.708], [5.348, 8.243, 6.26], [2.071, 10.156, 7.178], [5.714, 8.797, 8.832], [7.937, 3.423, 7.252], [9.943, 2.56, 10.427], [8.584, 0.428, 7.502], [3.153, 1.231, 10.63], [4.006, 4.014, 10.238], [1.644, 5.37, 11.364], [6.418, 3.913, 7.075], [10.377, 4.962, 6.542], [2.784, 7.264, 5.65], [4.433, 7.479, 10.628], [10.254, 8.538, 12.178], [8.288, 4.297, 11.349], [0.376, 7.454, 14.534], [0.256, 6.779, 8.873], [0.53, 3.771, 13.914], [9.688, 7.895, 9.494], [2.973, 2.084, 6.954], [0.3, 10.238, 10.403], [0.846, 8.879, 5.308], [2.675, 6.337, 12.258], [8.918, 4.305, 6.297], [6.529, 4.316, 15.018], [3.456, 0.344, 25.628], [10.076, 7.342, 24.164], [5.942, 2.093, 23.864], [0.331, 3.894, 19.845], [5.939, 5.592, 23.872], [7.212, 8.905, 19.941], [7.258, 3.717, 21.474], [9.862, 3.842, 21.97], [5.809, 7.79, 18.054], [4.542, 0.381, 17.918], [0.69, 9.091, 23.872], [7.002, 2.735, 15.265], [0.688, 5.593, 23.878], [5.879, 7.331, 20.172], [4.676, 1.855, 20.049], [2.163, 2.093, 25.256], [5.928, 0.121, 19.938], [8.704, 3.841, 25.633], [8.665, 2.098, 23.669], [2.51, 2.32, 16.418], [9.782, 0.323, 21.994], [3.418, 2.1, 23.672], [6.987, 10.258, 15.858], [10.075, 3.842, 24.161], [3.341, 1.926, 21.542], [1.595, 5.265, 20.59], [1.186, 0.875, 15.842], [8.531, 2.123, 21.584], [5.94, 9.092, 23.869], [7.038, 5.732, 19.766], [1.509, 7.528, 18.451], [3.416, 9.09, 23.676], [3.454, 3.842, 25.631], [8.662, 5.591, 23.676], [2.162, 5.591, 25.261], [3.336, 9.13, 21.624], [9.793, 0.824, 16.107], [8.558, 9.022, 21.534], [2.161, 9.091, 25.26], [3.165, 1.775, 18.248], [8.704, 0.345, 25.623], [8.703, 7.342, 25.634], [7.41, 9.091, 25.257], [9.808, 7.338, 22.016], [10.078, 0.343, 24.156], [6.263, 3.841, 25.682], [3.413, 5.591, 23.674], [7.412, 2.093, 25.253], [3.453, 7.341, 25.629], [4.828, 0.343, 24.158], [6.265, 0.344, 25.682], [1.013, 3.841, 25.688], [3.252, 5.775, 21.535], [7.41, 5.591, 25.259], [4.264, 3.45, 17.927], [0.51, 7.183, 20.093], [1.015, 0.343, 25.682], [1.013, 7.344, 25.692], [6.262, 7.343, 25.685], [1.654, 9.994, 14.502], [4.574, 0.327, 22.069], [1.631, 0.352, 17.888], [4.825, 3.842, 24.157], [8.664, 9.088, 23.674], [4.093, 3.862, 21.859], [4.579, 7.376, 22.028], [0.69, 2.094, 23.869], [4.825, 7.34, 24.158], [4.385, 5.874, 19.925], [8.303, 5.54, 21.564], [4.496, 9.055, 19.982], [1.992, 2.484, 19.93], [7.075, 3.301, 18.361], [4.303, 8.907, 15.434], [6.186, 8.956, 14.154], [9.109, 7.212, 17.448], [7.259, 7.286, 21.792], [8.267, 5.139, 17.938], [5.604, 3.958, 19.758], [7.212, 0.458, 18.513], [0.877, 6.325, 10.318], [6.244, 1.744, 17.087], [3.216, 4.446, 16.157], [4.819, 7.278, 13.185], [0.107, 4.513, 17.981], [0.448, 0.397, 19.829], [8.299, 1.095, 14.597], [1.142, 4.625, 15.142], [7.27, 0.53, 21.39], [7.689, 8.914, 17.566], [7.228, 5.257, 16.108], [9.68, 2.18, 19.904], [3.824, 8.467, 17.474], [2.057, 7.625, 21.351], [7.007, 4.794, 13.532], [2.734, 7.934, 14.282], [9.935, 8.96, 19.986], [0.926, 4.453, 12.469], [9.587, 5.625, 20.007], [4.918, 4.326, 15.035], [1.02, 0.45, 12.502], [0.53, 6.492, 16.606]]}, "structure_after_r2SCAN": {"cell_angstrom": [10.5, 10.5, 31.0], "elements": "Si Si O O Si O O Si O Si Si Si O O O O Si Si O O O O Si O O O O O Si O Si O O O O O Si O Si O Si O O O O O O O O O Si O Si Si Si Si O Si O O O O O Si Si O O O O O O Si O Hf O Hf O O O O O O O O O Hf O Hf Hf O O O O O O Hf Hf O Hf Hf O O O O O O Hf Hf O Hf Hf Hf O O Hf O Hf O O Hf O Hf O O Hf Hf O Hf O O O O O O Hf O O O O Hf O Hf O O O O Y O O Y Y O O Y Y O O Y Y O O Y O O Y O O Y O O O O Y Y", "tags": "011000010001101000101101010110100101011010111000000101110001111011010101222121111121211212211212111121122221112122212222222212112221112211221111111111111111111111111111111111", "positions_angstrom": [[4.136, 7.156, 6.507], [7.764, 0.486, 11.605], [7.395, 1.834, 10.747], [8.192, 3.64, 8.826], [0.783, 10.255, 6.159], [3.46, 0.611, 9.191], [5.888, 6.121, 8.726], [4.25, 6.458, 11.869], [10.328, 5.417, 8.104], [1.398, 2.364, 6.653], [1.23, 7.497, 6.078], [9.406, 7.819, 13.369], [8.104, 9.606, 10.79], [1.045, 3.868, 6.229], [4.144, 2.497, 10.784], [9.166, 0.664, 9.024], [3.33, 0.616, 7.584], [4.938, 7.411, 9.123], [4.734, 5.02, 11.264], [4.761, 0.127, 7.045], [9.093, 0.828, 12.516], [9.157, 3.958, 13.759], [5.347, 4.935, 7.704], [0.653, 2.275, 13.933], [4.253, 4.158, 8.613], [1.727, 0.367, 20.862], [7.31, 9.97, 7.26], [8.908, 6.404, 12.719], [9.63, 9.068, 10.548], [4.71, 5.647, 6.388], [8.41, 3.045, 10.301], [0.608, 2.029, 8.034], [0.932, 1.259, 5.524], [1.58, 1.721, 10.459], [3.703, 7.352, 8.066], [2.412, 4.39, 10.357], [5.804, 9.42, 7.328], [3.037, 0.254, 11.906], [8.281, 4.926, 12.734], [8.168, 1.87, 6.879], [0.155, 1.379, 9.519], [9.794, 10.191, 6.756], [2.542, 6.862, 15.944], [6.622, 0.234, 12.732], [8.145, 8.578, 14.017], [0.265, 6.257, 5.635], [1.03, 7.616, 7.708], [5.348, 8.243, 6.26], [2.071, 10.156, 7.178], [5.714, 8.797, 8.832], [7.937, 3.423, 7.252], [9.921, 2.528, 10.449], [8.584, 0.428, 7.502], [3.13, 1.216, 10.629], [3.966, 3.993, 10.222], [1.597, 5.365, 11.312], [6.418, 3.913, 7.075], [10.377, 4.962, 6.542], [2.784, 7.264, 5.65], [4.39, 7.471, 10.618], [10.138, 8.624, 12.089], [8.262, 4.335, 11.254], [0.154, 7.548, 14.386], [0.256, 6.779, 8.873], [0.297, 3.874, 13.789], [9.646, 7.88, 9.442], [2.973, 2.084, 6.954], [0.294, 10.232, 10.324], [0.846, 8.879, 5.308], [2.618, 6.3, 12.24], [8.918, 4.305, 6.297], [6.224, 4.392, 14.706], [2.996, 0.502, 25.286], [9.616, 7.5, 23.822], [5.482, 2.25, 23.522], [-0.073, 4.04, 19.516], [5.48, 5.749, 23.529], [6.79, 9.078, 19.665], [6.843, 3.878, 21.166], [9.442, 3.999, 21.651], [5.529, 7.956, 17.761], [4.26, 0.544, 17.668], [0.231, 9.248, 23.53], [6.783, 2.851, 15.001], [0.229, 5.751, 23.536], [5.486, 7.481, 19.85], [4.289, 2.019, 19.766], [1.703, 2.251, 24.914], [5.518, 0.266, 19.574], [8.245, 3.999, 25.291], [8.206, 2.255, 23.327], [2.187, 2.475, 16.2], [9.353, 0.477, 21.66], [2.958, 2.257, 23.33], [6.695, 10.404, 15.639], [9.616, 4.0, 23.819], [2.926, 2.08, 21.216], [1.184, 5.426, 20.246], [0.89, 0.981, 15.662], [8.103, 2.275, 21.236], [5.481, 9.249, 23.527], [6.648, 5.886, 19.451], [1.158, 7.692, 18.182], [2.957, 9.248, 23.334], [2.994, 3.999, 25.289], [8.203, 5.749, 23.334], [1.702, 5.749, 24.919], [2.904, 9.281, 21.271], [9.504, 0.854, 16.0], [8.142, 9.196, 21.202], [1.702, 9.248, 24.917], [2.854, 1.925, 17.988], [8.245, 0.502, 25.281], [8.243, 7.5, 25.292], [6.951, 9.248, 24.915], [9.381, 7.507, 21.676], [9.619, 0.5, 23.814], [5.804, 3.998, 25.34], [2.953, 5.749, 23.332], [6.953, 2.251, 24.911], [2.993, 7.499, 25.287], [4.369, 0.5, 23.816], [5.806, 0.502, 25.34], [0.553, 3.998, 25.346], [2.836, 5.938, 21.178], [6.951, 5.748, 24.917], [4.019, 3.555, 17.613], [0.08, 7.336, 19.761], [0.556, 0.501, 25.34], [0.553, 7.502, 25.35], [5.803, 7.5, 25.343], [1.394, 10.088, 14.377], [4.133, 0.464, 21.739], [1.379, 0.459, 17.664], [4.365, 3.999, 23.815], [8.205, 9.246, 23.332], [3.668, 4.026, 21.537], [4.15, 7.54, 21.695], [0.231, 2.252, 23.527], [4.366, 7.498, 23.816], [3.983, 6.031, 19.583], [7.888, 5.692, 21.227], [4.072, 9.185, 19.63], [1.609, 2.661, 19.614], [6.76, 3.448, 18.108], [4.029, 9.06, 15.184], [5.945, 9.067, 13.958], [8.827, 7.338, 17.215], [6.839, 7.435, 21.476], [7.891, 5.308, 17.612], [5.241, 4.112, 19.45], [6.886, 0.625, 18.245], [0.903, 6.397, 10.303], [5.935, 1.913, 16.796], [3.008, 4.587, 15.881], [4.719, 7.289, 13.157], [-0.286, 4.646, 17.668], [0.046, 0.552, 19.473], [8.077, 1.166, 14.421], [0.94, 4.739, 14.983], [6.832, 0.721, 21.066], [7.443, 9.089, 17.313], [6.79, 5.395, 15.824], [9.289, 2.33, 19.583], [3.522, 8.603, 17.191], [1.621, 7.78, 21.032], [6.773, 4.897, 13.263], [2.504, 8.047, 14.054], [9.497, 9.13, 19.628], [0.728, 4.508, 12.348], [9.182, 5.761, 19.686], [4.616, 4.294, 14.654], [0.874, 0.534, 12.384], [0.274, 6.599, 16.383]]}, "run_times": ["melt and quench of 2 cells with the learned potential PET-MAD, 64 runs (174 atoms): 2,222 to 5,512 s each on 4 vCPUs (AMD EPYC, Intel Xeon).", "r²SCAN relaxation, 128 runs (174 atoms): 111 to 937 s each on 16 vCPUs (AMD EPYC, Intel Xeon).", "HSE06 single point, 4 runs (174 atoms): 446 to 554 s each on 16 vCPUs (AMD EPYC)."]}